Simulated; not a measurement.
{"formula": "IrS2", "space_group": "Pnma", "property": "point defect", "of": {"defect": "Se on S's site", "site": ["S", "4c", 0.4914, 0.25, 0.723]}, "method": {"name": "r²SCAN supercell at one k-point, searched from several starting structures in PBEsol, corrected for its size, and set against HSE06's band edges", "program": "VASP 6.6.1, with our DFT code for the band edges and the permittivity, and pydefect 0.10.1 for the correction", "known_error": "This sort of defect wasn't checked systematically, but donors' levels deeper than 0.1 eV were 0.4 eV from measured ones on average, and anion vacancies' 0.6 eV; formation energies were 0.5 eV off for Schottky and Frenkel pairs, nearly all in halides, and a like calculation of neutral oxygen vacancies was 0.8 eV off."}, "notes": ["An electron that might trap itself beside it wasn't sought. Only the nearest neighbours are listed, so longer bonds may be left out."], "caution": "The crystal's structure or ground state is in some doubt; see the notes after the results.", "structure": {"cell": {"a": 19.949, "b": 3.58, "c": 5.655}, "sites": [["Ir", "4c", 0.0773, 0.25, 0.0733], ["Ir", "4c", 0.3038, 0.25, 0.0588], ["S", "4c", 0.1237, 0.25, 0.4531], ["S", "4c", 0.2633, 0.25, 0.6792], ["S", "4c", 0.3591, 0.25, 0.4366], ["S", "4c", 0.4914, 0.25, 0.723]], "relaxed_in": "r²SCAN", "starting_structure": "a measured one from the Crystallography Open Database"}, "values": {"host_band_gap_eV": 1.13, "stable_charges": [0], "transition_levels": [], "formation_energy_with_fermi_level_at_valence_band_top_eV": {"0": -0.04}, "formation_energy_with_fermi_level_in_mid_gap_eV": -0.04, "growth_for_these_energies": {"favours_the_defect": "most", "chemical_potentials_from_elements_at_0_K_eV": {"Se": 0.0, "S": -0.16}, "in_equilibrium_with": ["solid IrSe₂ from the Materials Project"]}}, "ground_state": {"method": "r²SCAN", "program": "our DFT code", "energy_above_hull_meV_per_atom": 0, "magnetic_order": "none"}, "notes_on_the_results": {"notes": ["Charges from +2 to −2 were calculated, in a supercell of 96 atoms whose images lie 9.1 Å apart. There, at one mean-value k-point, away from Γ, VASP relaxed 17 defect structures with PBEsol, and then, with r²SCAN, the best at each charge that the defect held. A relaxation stops, often at its first step in the second functional, once it is predicted to gain under 4 meV more in the first or 8 meV in the second, and that gain is counted. One that runs out of steps may have up to 50 meV left. The size correction (after Kumagai and Oba) uses a static permittivity of 14.5 to 18.8 by axis. Of three sites it is on the one that is lowest at a charge of 0, by 0.19 and 0.34 eV in PBEsol. Its other charges were started only there, and on another site its levels may differ. Of the four sites that S has, only three were calculated.", "Aligned by the mean electrostatic potential, HSE06's valence-band top lies 0.39 eV below r²SCAN's, and its conduction-band bottom 0.10 eV above r²SCAN's, whose gap is 0.64 eV with the supercell's settings. These values leave out spin–orbit coupling, which hardly changes the ground state's gap. Unless it is said below, a deep level stays put while those edges move, so its depth changes by that edge's shift.", "The defect is neutral at every Fermi level, with no level in the gap.", "At a charge of 0, it has 3 Ir at 2.51 Å, where S had 3 Ir at 2.40 Å.", "When neutral it costs about nothing, so it mixes freely with the host.", "The remaining notes are on the crystal's structure and ground state.", "Only estimates put some other structures of this formula higher, so one may still be lower. They rest partly on stored DFT results in our DFT code's r²SCAN, and partly on a structure that a learned potential relaxed, and DFT didn't.", "At its size, the gap in r²SCAN is typically 20 to 40% too narrow, by our tests, and can be under half the real one."]}, "run_times": {"this_property": ["Our DFT code, r²SCAN single point (24 atoms, 24 k-points): 14 s on 4 vCPUs (AMD EPYC).", "Our DFT code, HSE06 single point with band energies (24 atoms, 42 k-points, bands at 4 k-points): 3.2 min on 32 vCPUs (AMD EPYC).", "Our DFT code, r²SCAN single point with band energies (24 atoms, 80 k-points, bands at 4 k-points): 9 s on 16 vCPUs (AMD EPYC).", "Our DFT code, r²SCAN DFPT Γ-point phonons, permittivity and Born charges with their ground state (24 atoms, 96 k-points, further k-points of its own for the field's response): 4.4 min on 16 vCPUs (AMD EPYC).", "pydefect, finite-size charge corrections, 12 runs: 2 to 3 s each on 4 vCPUs, summing to 26 s.", "Its runs, timed or not, include those on the perfect crystal, and any on an element, but not those behind its hull of competing phases."]}}